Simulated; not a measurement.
{"formula": "Hf3Pd2Al7", "space_group": "R-3m", "property": "Bader charges", "method": {"name": "r²SCAN, with Bader's analysis of the density", "program": "our DFT code", "known_error": "In our tests on over 100 crystals, our DFT code's and VASP's mean charges of an element differed by 0.01 e in the median, and by about 0.3 e at most, in perchlorates, where our DFT code's match a calculation with all the electrons."}, "notes": ["Sites are numbered by element in the order of the structure's list, and are given only where an element's atoms differ by 0.05 e or more.", "A Bader charge is not an oxidation state: in a salt it's usually smaller, and in an alloy it also counts how the atoms share the space.", "Our own script averages the atoms' charges, and gives any maximum of the density on a bond between two like atoms of a non-metal or metalloid to those atoms.", "Electrons between the atoms, as in an electride, count as an atom's unless the density has a maximum there.", "The values leave out spin–orbit coupling."], "structure": {"cell": {"a": 5.255, "c": 24.907}, "sites": [["Hf", "3a", 0, 0, 0], ["Hf", "6c", 0, 0, 0.1445], ["Pd", "6c", 0, 0, 0.3343], ["Al", "3b", 0, 0, 0.5], ["Al", "18h", 0.1636, 0.8364, 0.2505]], "relaxed_in": "r²SCAN", "starting_structure": "a calculated one from the Alexandria database"}, "values": {"mean_charges_e": {"Hf": 1.19, "Pd": -2.67, "Al": 0.25}, "charges_of_unlike_sites_e": {"Hf1": 1.56, "Hf2": 1.01, "Al1": -0.2, "Al2": 0.33}, "mean_basin_volumes_Å3": {"Hf": 16.9, "Pd": 25.6, "Al": 13.8}}, "ground_state": {"method": "r²SCAN", "program": "our DFT code", "energy_above_hull_meV_per_atom": 32, "magnetic_order": "none"}, "run_times": {"this_property": ["Our DFT code, r²SCAN single point with Bader charges (12 atoms, 500 k-points): 47 s on 4 vCPUs (AMD EPYC)."]}}